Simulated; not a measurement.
{"formula": "Hg3S2I2", "space_group": "Imma", "property": "effective masses", "method": {"name": "r²SCAN+rVV10 without spin–orbit coupling or phonons, as the bare bands' conductivity masses, averaged over each edge's carriers at 300 K", "program": "The DFT code and BoltzTraP2 26.3.1", "known_error": "We have no test on bands as narrow as its holes', whose masses depend strongly on the functional, and whose real carriers often hop as small polarons, while in our tests the electrons' masses of 12 semiconductors were 8% off HSE06's."}, "notes": ["A carrier's mass is the harmonic mean over directions.", "The distance to the next band is the least at one k-point, among the states within 0.1 eV of the edge.", "Spin–orbit coupling on its heavy atoms can change the masses markedly.", "Coordinates of k are in the reciprocal axes of the conventional cell.", "The remaining notes are on the crystal's structure and ground state.", "The gap in r²SCAN+rVV10 is typically 20 to 30% too narrow, by our tests.", "With spin–orbit coupling a gap in r²SCAN+rVV10 is usually too narrow, so it needn't be nearer the real one than the gap without."], "caution": "The crystal's structure or ground state is in some doubt; see the notes after the results.", "values": {"electron_mass_mₑ": 0.25, "electron_masses_by_direction_mₑ": {"along b": 0.24, "along a": 0.24, "along c": 0.27}, "electron_density_of_states_mass_mₑ": 0.24, "effective_density_of_conduction_states_at_300_K_per_cm3": 3e+18, "conduction_bottom_at": "Γ", "distance_to_the_next_conduction_band_eV": 0.77, "hole_mass_mₑ": 3.5, "hole_masses_by_direction_mₑ": {"along c": 2.4, "along a": 3.7, "along b": 5.7}, "hole_density_of_states_mass_mₑ": 3.8, "effective_density_of_valence_states_at_300_K_per_cm3": 1.9e+20, "valence_top_at": "zone-boundary point k = (0, 1, 0)", "distance_to_the_next_valence_band_eV": 0.0}, "structure": {"cell": {"a": 9.8, "b": 18.814, "c": 9.498}, "sites": [["Hg", "8g", 0.25, 0.1024, 0.25], ["Hg", "8h", 0, 0.1133, 0.5389], ["Hg", "8i", 0.2348, 0.25, 0.9959], ["S", "16j", 0.2451, 0.1221, 0.5039], ["I", "4e", 0, 0.25, 0.2375], ["I", "4e", 0, 0.25, 0.7569], ["I", "8h", 0, -0.0005, 0.2334]], "relaxed_in": "r²SCAN+rVV10", "starting_structure": "a calculated one from the Materials Project"}, "ground_state": {"method": "r²SCAN+rVV10", "program": "dft", "energy_above_hull_meV_per_atom": 0, "magnetic_order": "none"}, "notes_on_the_results": {"notes": ["The remaining notes are on the crystal's structure and ground state.", "The ground state's band edges weren't searched for again with spin–orbit coupling, so its gap with that may be too wide."]}, "run_times": {"this_property": ["r²SCAN+rVV10 single point with band energies, 6 runs (28 atoms, 16 k-points): from 16 s (bands at 17 k-points) to 4.0 min (bands at 320 k-points) on 16 vCPUs (AMD EPYC), summing to 12 min.", "BoltzTraP2, band interpolation and Boltzmann transport (28 atoms, 13 bands, 459 irreducible k-points): 8 s on 4 vCPUs (Intel Xeon).", "Together these used 3.2 vCPU-hours."]}}